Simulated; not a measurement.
{"formula": "Sr2MnPdO6", "space_group": "R-3m", "property": "band gap and magnetic moments under pressure", "method": {"name": "r²SCAN+U (U = 1.7 eV on Mn), from cells of slightly less and more volume with the shape and atoms relaxed, at 0 K", "program": "dft", "known_error": "In our tests of r²SCAN on nine mostly stiff crystals without moments, the gap's dE/d ln V was on average 1.0 eV from the measured one and its dE/dP 7 meV per GPa, though a soft crystal's error per GPa can be many times that, and those tests say nothing of a magnet's slopes."}, "notes": ["The remaining notes are on the crystal's structure and ground state.", "In our tests on oxides, the gap in r²SCAN with a U missed measured ones by 0.5 eV on average, and was about as often too wide as too narrow.", "r²SCAN+U can choose the wrong magnetic order, or give one to a crystal that really has none."], "caution": "Some of these results are doubtful; see the notes after them.", "values": {"gap_slope_with_pressure_meV_per_GPa": null, "gap_slope_with_log_volume_eV": null, "least_direct_gap_slope_with_log_volume_eV": null, "log_moment_slope_with_log_volume": null, "hydrostatic_bulk_modulus_GPa": null}, "structure": {"cell": {"a": 5.517, "c": 28.199}, "sites": [["Sr", "6c", 0, 0, 0.1193], ["Sr", "6c", 0, 0, 0.2922], ["Mn", "3a", 0, 0, 0], ["Mn", "3b", 0, 0, 0.5], ["Pd", "6c", 0, 0, 0.411], ["O", "18h", 0.1588, 0.8412, 0.0395], ["O", "18h", 0.1554, 0.8446, 0.4576]], "relaxed_in": "r²SCAN+U (U = 1.7 eV on Mn)", "starting_structure": "a calculated one from the Alexandria database"}, "ground_state": {"method": "r²SCAN+U", "program": "dft", "energy_above_hull_meV_per_atom": 58, "band_gap_eV": 0.82, "magnetic_order": "antiferromagnetic"}, "notes_on_the_results": {"notes": ["Under pressure the cell has a strain that costs next to nothing, so no slope is given.", "A small strain leads to a lower energy, so the structure may be unstable, and these results are for it with its symmetry kept."]}, "run_times": {"this_property": ["r²SCAN+U relaxation in a fixed cell, 5 runs (40 atoms, 80 k-points, spin-polarised): from 92 s to 6.2 min (both of those: 9 steps) on 16 vCPUs, summing to 20 min."]}}